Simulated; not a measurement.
{"formula": "AlCrRhO6", "space_group": "P4_2nm", "property": "lattice thermal conductivity", "of": {"temperature_K": 600}, "method": {"name": "the phonons' Boltzmann equation with three-phonon, four-phonon and isotope scattering but none by electrons or spins, and wave-like tunnelling between branches, on forces from r²SCAN", "program": "The DFT code, phono3py 4.13 and FourPhonon 1.3, with our own scripts for the force constants", "known_error": "In our test on six metals, against the lattice's part in published calculations that have the electrons' scattering, three came within 15% and three were about 2 to 4 times too high, and four carbides and nitrides that we checked for their high values were 4 to 9 times too high."}, "notes": ["The crystal is taken as perfectly ordered, and any mixing of its elements on one kind of site, as in a solid solution, would usually lower the conductivity, and greatly if their masses differ widely.", "The conductivity is a mean over directions, for the perfect lattice as it is at 0 K, whether or not that survives to this temperature.", "The force constants were fitted to the forces in 78 randomly displaced supercells, without the long-range forces of Born charges, which need a gap.", "The forces are those of the ferrimagnetic state that was calculated, at 0 K. Heat that the spins carry is left out, and so is their scattering of phonons. That scattering would lower the lattice's part, above all where the spins are disordered.", "In r²SCAN the crystal has no gap, or one of under 0.1 eV. Heat that electrons carry, which is most of a good metal's, is left out, and so is their scattering of phonons. In our test, InAs, InSb and black phosphorus, whose calculated gaps are under 0.1 eV, came within 13% of their measured conductivities. Cu, TiC and θ-TaN came within 15% of the lattice's part in published calculations that have that scattering, but W was 4 times as high. Al was about 2 to 3.5 times as high as published even without it. TiN, HfN, TaC and NbC, which were checked for their high values, were 4 to 9 times as high as published lattice parts.", "The strongest bonds set the cubic forces' share, which says little of a loosely held atom.", "The carriers' medians are weighted by the heat that each mode carries, and that of the free path needn't be the product of the other two. These medians follow whichever modes still carry the heat, so more scattering can raise them.", "Branches are counted from the lowest at each wavevector.", "The phonons' mesh has 405 wavevectors, and a listed mode's share of the heat is that of all its equivalent wavevectors together. The modes nearest Γ also stand for the longer waves that the mesh misses, so their shares, and those of the lowest frequencies, depend on the mesh.", "Tunnelling between branches is in the conductivity, and is left out of the shares of the heat and of the medians.", "An element's sites are numbered in the order in which the structure lists them.", "The heat capacity and the diffusivity too are the vibrations' alone.", "The supercells' electrons are smeared by 0.2 eV, which weakens any anomaly that comes from the Fermi surface.", "Wavevectors q are in the reciprocal axes of the conventional cell.", "The remaining notes are on the crystal's structure and ground state.", "Without a U, r²SCAN can turn an insulating oxide or halide with moments into a metal.", "r²SCAN can give a metal moments that are too large, or that the real one lacks, and can choose the wrong order."], "caution": "The crystal's structure or ground state is in some doubt; see the notes after the results.", "structure": {"cell": {"a": 4.432, "c": 8.77}, "sites": [["Al", "2a", 0, 0, 0], ["Cr", "2a", 0, 0, 0.3314], ["Rh", "2a", 0, 0, 0.6676], ["O", "4c", 0.19, 0.19, 0.1665], ["O", "4c", 0.1994, 0.1994, 0.8393], ["O", "4c", 0.1976, 0.1976, 0.4933]], "relaxed_in": "r²SCAN", "starting_structure": "a calculated one from the Alexandria database"}, "values": {"conductivity_W_per_m_K": 8.6, "conductivity_by_axis_W_per_m_K": {"a": 7.8, "b": 7.8, "c": 10}, "isotopically_pure_conductivity_W_per_m_K": 8.6, "conductivity_in_100_nm_grains_W_per_m_K": 6.2, "conductivity_by_axis_within_one_100_nm_grain_W_per_m_K": {"a": 5.8, "b": 5.8, "c": 6.9}, "frequency_below_which_heat_is_carried_in_100_nm_grains_cm-1": {"50%": 123, "90%": 293}, "percent_of_heat_by_the_lowest_three_branches_in_100_nm_grains": 64, "lattice_thermal_diffusivity_mm2_per_s": 2.2, "isochoric_heat_capacity_MJ_per_m3_K": 3.93, "heat_carriers": {"median_free_path_nm": 27, "median_speed_km_per_s": 4.5, "median_lifetime_ps": 4.7, "percent_of_heat_capacity_that_carries_half_the_heat": 0.7}, "frequency_below_which_heat_is_carried_cm-1": {"50%": 97, "90%": 254}, "percent_of_heat_by_frequency_cm-1": {"0 to 50": 11, "50 to 100": 40, "100 to 150": 23, "150 to 200": 12, "200 to 250": 4, "250 to 300": 4, "300 to 350": 2, "over 350": 4}, "percent_of_heat_by_branch": {"1": 33, "2": 17, "3": 23, "4": 3, "5": 7, "6": 3, "7 to 54": 14}, "modes_that_carry_the_most_heat": [{"branch": 3, "at": "q = (1/9, 0, 1/5)", "equivalent_wavevectors": 8, "frequency_cm-1": 97, "speed_km_per_s": 8.3, "lifetime_ps": 8.9, "percent_of_heat": 5.8}, {"branch": 3, "at": "q = (0, 0, 1/5)", "equivalent_wavevectors": 2, "frequency_cm-1": 72, "speed_km_per_s": 9.3, "lifetime_ps": 26, "percent_of_heat": 5.7}, {"branch": 1, "at": "q = (1/9, 0, 0)", "equivalent_wavevectors": 4, "frequency_cm-1": 41, "speed_km_per_s": 4.8, "lifetime_ps": 33, "percent_of_heat": 4.3}, {"branch": 3, "at": "q = (1/9, 0, 0)", "equivalent_wavevectors": 4, "frequency_cm-1": 63, "speed_km_per_s": 7.4, "lifetime_ps": 12, "percent_of_heat": 3.6}, {"branch": 1, "at": "q = (1/9, 1/9, 0)", "equivalent_wavevectors": 4, "frequency_cm-1": 34, "speed_km_per_s": 3.1, "lifetime_ps": 68, "percent_of_heat": 3.1}, {"branch": 1, "at": "q = (1/9, 1/9, 1/5)", "equivalent_wavevectors": 8, "frequency_cm-1": 50, "speed_km_per_s": 4.0, "lifetime_ps": 22, "percent_of_heat": 3.0}, {"branch": 1, "at": "q = (1/9, 0, 1/5)", "equivalent_wavevectors": 8, "frequency_cm-1": 51, "speed_km_per_s": 4.5, "lifetime_ps": 15, "percent_of_heat": 2.8}, {"branch": 1, "at": "q = (2/9, 1/9, 1/5)", "equivalent_wavevectors": 16, "frequency_cm-1": 79, "speed_km_per_s": 5.0, "lifetime_ps": 6.7, "percent_of_heat": 2.4}], "heat_capacity_weighted_anharmonic_linewidth_percent_of_frequency": 2.3, "cubic_forces_at_classical_thermal_displacements_percent_of_harmonic": 19, "four_phonon_percent_of_heat_carrying_phonons_scattering": 7, "tunnelling_percent_of_conductivity": 7}, "ground_state": {"method": "r²SCAN", "program": "dft", "energy_above_hull_meV_per_atom": 71, "magnetic_order": "ferrimagnetic"}, "notes_on_the_results": {"notes": ["The conductivity would be 7% higher without four-phonon scattering, and 1% higher in the relaxation-time approximation.", "Our own correction for the longest sound waves, which phono3py's mesh samples poorly, gives 14% of the conductivity.", "The grains' walls are taken to scatter every phonon. The conductivity in grains includes 0.63 W/(m K) of tunnelling, which was calculated again with the walls' scattering added to the modes' widths. The values by axis within one grain include tunnelling.", "Tunnelling isn't calculated again for the mean values without four-phonon scattering and with one isotope of each element, but is held at 0.63 W/(m K).", "By the fitted force constants, the lowest optical mode at Γ is 152 cm⁻¹, moving the atoms mostly perpendicular to c, with 46% of its kinetic energy on Rh, 41% on Cr and 13% on O; and the lowest mode of the waves that double the cell, at Z, is 85 cm⁻¹, moving the atoms mostly perpendicular to c, with 38% of its kinetic energy on Rh, 28% on O (10% on O2) and 25% on Cr. A mode can be low because its atoms are heavy, so these shares needn't show which atom is held most loosely.", "A separate calculation of its harmonic spectrum, by frozen waves, found no imaginary mode at its own wavevectors.", "The remaining notes are on the crystal's structure and ground state.", "The ground state leaves out spin–orbit coupling, which is strong on Rh, and can change or remove the moments, and with them the order and any gap."]}, "run_times": {"this_property": ["Drawing of randomly displaced supercells: 2 s on 4 vCPUs (AMD EPYC).", "r²SCAN single point, 82 runs (spin-polarised): from 34 s (54 atoms, 36 k-points) to 3.6 min (90 atoms, 36 k-points) on 16 vCPUs, summing to 1.8 h.", "phono3py and FourPhonon, phonon Boltzmann transport with three-phonon scattering and randomly sampled four-phonon processes, after a fit of force constants to given forces (18 atoms, 405 three-phonon q-points): 1.9 min on 16 vCPUs (AMD EPYC).", "Together these used 30 vCPU-hours."]}}